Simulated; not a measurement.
{"formula": "BaCa3Ag2", "space_group": "C2/m", "property": "relaxed structure and formation energy", "method": {"name": "r²SCAN", "program": "dft", "known_error": "On alloys and other crystals with few anions or none in our tests, it missed measured formation enthalpies by 0.05 eV per atom and volumes by 1.5% on average. Its competing phases and elements may have used any of our builds. Put on one zero, their energies agreed within 0.13 meV per atom in nine of ten, but about one magnetic run in fifty ended in another state."}, "notes": ["The hull is built from a list of measured and predicted phases of these elements, in the same method. Most of those were relaxed by a learned potential and then loosely by DFT, which in a few left the potential's cell as it was.", "In our tests the cohesive energies of 22 transition metals missed by 0.4 eV per atom on average, and a compound carries its elements' errors in proportion.", "The states at the Fermi level are averaged over about 0.1 eV.", "A label such as Ca1 counts that element's sites, in the structure's order.", "The formation energy is relative to bcc Ba, fcc Ca and fcc Ag.", "Our list of phases has no other structure of this formula, so none was compared."], "caution": "Some of these results are doubtful; see the notes after them.", "values": {"formation_energy_eV_per_atom": -0.167, "energy_above_hull_meV_per_atom": 57, "cohesive_energy_eV_per_atom": 2.5, "band_gap_eV": 0.0, "states_at_fermi_level_per_eV_per_atom": 0.75, "unenhanced_sommerfeld_coefficient_mJ_per_K2_per_mol_of_atoms": 1.76, "density_g_per_cm3": 3.72, "volume_Å3_per_atom": 35.21, "magnetic_order": "none", "dimensions_of_bonding": 3, "is_polar": false, "nearest_neighbours_Å": {"Ag–Ag": 3.0, "Ca–Ag": 3.08, "Ba–Ag": 3.39}, "neighbours": {"Ba": "6 Ag (2 at 3.39, 2 at 3.50 and 2 at 3.60 Å), 6 Ca at 3.90 to 4.27 Å and 2 Ba at 4.16 Å", "Ca1": "3 Ag (2 at 3.15 and 1 at 3.74 Å, the nearest two 83° apart), 7 Ca at 3.69 to 4.16 Å and 1 Ba at 3.98 Å", "Ca2": "3 Ag (2 at 3.08 and 1 at 3.09 Å), 7 Ca at 3.69 to 4.16 Å and 3 Ba (1 at 3.90 and 2 at 4.19 Å)", "Ca3": "3 Ag (2 at 3.12 and 1 at 3.34 Å), 7 Ca at 3.95 to 4.16 Å and 2 Ba at 4.27 Å", "Ag1": "6 Ca (5 at 3.08 to 3.34 and 1 at 3.74 Å) and 2 Ba at 3.60 Å", "Ag2": "1 Ag at 3.00 Å, 3 Ca (1 at 3.09 and 2 at 3.15 Å) and 4 Ba (2 at 3.39 and 2 at 3.50 Å)"}, "lowest_mixture_of_other_formulas": [{"formula": "Ca5Ag3", "space_group": "I4/mcm", "share_of_atoms": 0.727, "formation_energy_eV_per_atom": -0.257, "structure_is_from": "the Materials Project"}, {"formula": "Ba2Ca3Ag4", "space_group": "P2_1/c", "share_of_atoms": 0.136, "formation_energy_eV_per_atom": -0.272, "structure_is_from": "Alexandria"}, {"formula": "Ba", "share_of_atoms": 0.136}], "energy_above_that_mixture_meV_per_atom": 57}, "structure": {"cell": {"a": 19.294, "b": 4.161, "c": 10.972, "beta": 106.38}, "sites": [["Ba", "4i", 0.1138, 0, 0.1412], ["Ca", "4i", 0.037, 0, 0.6749], ["Ca", "4i", 0.3145, 0, 0.1317], ["Ca", "4i", 0.3376, 0, 0.5048], ["Ag", "4i", 0.2348, 0, 0.7036], ["Ag", "4i", 0.4714, 0, 0.114]], "relaxed_in": "r²SCAN", "before_relaxation": {"source": "a calculated one from the Alexandria database", "space_group": "C2/m", "cell": {"a": 19.321, "b": 4.563, "c": 10.598, "beta": 114.79}, "sites": [["Ba", "4i", 0.1224, 0, 0.1501], ["Ca", "4i", 0.0348, 0, 0.6848], ["Ca", "4i", 0.3209, 0, 0.1025], ["Ca", "4i", 0.3453, 0, 0.4938], ["Ag", "4i", 0.2183, 0, 0.74], ["Ag", "4i", 0.4873, 0, 0.1321]]}}, "notes_on_the_results": {"notes": ["DFT reaches this structure both by itself and after a learned potential has taken the relaxation's first steps. No distortion of lower symmetry was looked for, except any that an order of spins or orbitals brings, so the crystal may be unstable against one.", "The crystal's relaxation moved far from the starting structure.", "No lower state came from starting with parallel spins."]}, "run_times": {"relaxation_and_ground_state": ["The learned potential PET-MAD, first guess at the structure, which DFT may not use (12 atoms): 20 s on 4 vCPUs (Intel Xeon).", "r²SCAN single point, 3 runs (12 atoms): from 13 s (96 k-points, light settings) to 60 s (24 k-points, spin-polarised) on 4 vCPUs (AMD EPYC), summing to 2.1 min.", "r²SCAN single point, 2 runs (12 atoms, 96 k-points, spin-polarised, light settings): 15 to 22 s each on 16 vCPUs (AMD EPYC).", "r²SCAN relaxation, 4 runs (12 atoms): from 8 s (60 k-points, 2 steps) to 26 s (108 k-points, 6 steps) on 16 vCPUs, summing to 80 s.", "r²SCAN single point with band energies (12 atoms, 120 k-points, bands at 138 k-points): 16 s on 16 vCPUs (AMD EPYC).", "Together these used 45 vCPU-minutes."]}}